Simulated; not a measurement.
{"subject": "A step of wet etching: the Si–Si bond of SiH(SiH₃)(OH)–SiH₃, attacked in water by H₂O₂ with HCl, as an oxidant, with 3 further water molecules", "context": "The cluster is a free molecule that stands for one site of silicon, with no lattice to hold it. The etchant is met in the SC-2 clean. Clusters and etchants are crossed systematically, so this needn't be a workable etch, and one step's rate isn't a film's etch rate.", "cluster_smiles": "O[SiH:1]([SiH3])[SiH3:2]", "etchant_smiles": "[OH:3][OH:4].Cl", "numbered_atoms": "1 is the centre, 2 leaves it, and 3 or an atom like it attacks, and parts from 4. Protons on N, O, S and halogens are free to move, so the names are of the starting forms.", "total_charge": 0, "method": {"search": "A learned potential (OrbMol-v2), with a correction for the solvent that we fitted to DFT, searched at random for the complexes, intermediates and saddles, with protons passing directly or by way of the other molecules. It kept only paths on which the named etchant breaks the named bond, though a water may bind the centre too, and which leave the cluster's other bonds whole. So an attack by another of the molecules, on another bond or on a capping group may be faster. Most of that search ran on a quicker network that we taught to copy the potential, which then refined the lowest. All structures are closed shells, so no path by way of radicals, or of the solid's own electrons and holes, was searched.", "structures_and_vibrations": "B3LYP-D4 in PySCF, in a C-PCM continuum of water with SMD's radii (but at least 2 Å for metals), then converged the lowest candidates, followed each saddle downhill to both its ends by relaxations in short steps, and gave the vibrations, by differences of its forces. Its basis is def2-SVP on H to F, and def2-TZVP on heavier atoms without the main groups' f functions, with diffuse functions on N, chalcogens and halogens. Every structure, vibration and energy here is from DFT or beyond. ", "energies": "Final energies are single points by PySCF, in the def2-TZVPD basis with density fitting, in SMD's continuum of water at 25 °C, with SMD18's radii for Br and I and at least 2 Å for each metal. Elements past Kr have def2's scalar-relativistic core potentials, and there is no other relativity, no spin–orbit coupling and no counterpoise correction. The second continuum is C-PCM, with 1.2 times the van der Waals radii (1.32 Å for H, and at least 2.4 Å for metals) and no surface tensions. The values in a vacuum are on the same structures. There most ions with two or more negative charges don't bind their last electrons, which only the basis holds in. CCSD(T) is a composite estimate of its basis limit in a vacuum, with ωB97M-V's solvation energy added: Hartree–Fock in quadruple zeta, MP2's correlation extrapolated from triple and quadruple zeta (both by PySCF), and Psi4's DLPNO-CCSD(T) less its local MP2 in triple zeta, with its normal cut-offs, but for a tight one on pairs and looser ones on triples. The bases are jun-cc-pV(n+d)Z for H, B to F and Al to Cl, cc-pwCVnZ for the d block, and aug-cc-pwCVnZ less its highest diffuse shell for the heavier p block, with core potentials from Cu on. The d block's outer cores and the heavier p block's d shells are correlated, and other cores are frozen. On 14 small reactions of ours, the local approximation was 0.014 eV (0.6% of their mean size) from canonical CCSD(T) on average, and at most 0.04 eV (3%), and bound every complex a little too weakly.", "charges_and_bond_orders": "Charges, Wiberg's bond orders (both in intrinsic atomic orbitals) and frontier levels are ωB97M-V's in SMD. Atoms are numbered by their lines in that point's own structure, and angles are in degrees.", "free_energies": "A free energy adds to each method's energy the zero-point and thermal terms of a rigid rotor and harmonic oscillator, with Grimme's free-rotor entropy for soft modes, at 1 mol/L. Each state is the lowest arrangement that was found for it, with no symmetry number or entropy of conformers, so values are for one bond. Changes of conformer and of hydrogen bonds, the moves of protons away from an intermediate's centre or within the reactants' and products' complexes, and a metal's uptake of water are all taken to be fast.", "barriers_and_rates": "The barrier is the largest rise in free energy along the path, from the separate reactants, their complex, or any intermediate that is reached before that rise's top. B3LYP-D4, with estimated thermal terms, judges which minima off the path are so reached. But where such a minimum seemed deep enough to raise the barrier, and its way in lay within about 30 kJ/mol of that top, ωB97M-V at 25 °C settles it for all methods. Every method's barrier is along the path that is lowest by ωB97M-V, which needn't be its own lowest. Rates are Eyring's, with no tunnelling or recrossing. The continuum is that of pure water at 25 °C at every temperature, which is a rough stand-in for a hot or concentrated bath, and its own entropy is counted in the energy. Bringing molecules together costs a gas's entropy here, so a barrier from the separate reactants probably grows too fast with temperature, by roughly 15 kJ/mol in 100 K, and these rates give no reliable activation energy."}, "known_errors": "These calculations missed their check against measurements, in every method. On 31 measured rates of molecules in water, ωB97M-V's barriers are 13 kJ/mol (17%) off on average, which is over a hundredfold in rate. It orders 49 of 53 clearly different pairs of molecules' rates rightly, but its differences are about as far off as the measured ones are large. Against 19 etch rates of Si, Ge and their compounds, each taken as one site's barrier, it's 27 kJ/mol (30%) off, and orders only 16 of 21 clear pairs rightly, so it doesn't predict selectivities. Its 22 activation energies are 30 kJ/mol (51%) too low on average. No molecule tested an oxidation, fluoride's attack on Si, or any bond of Si or Ge but Si–O, and nothing tested HfO₂, ZrO₂, a low-k film or any III–V compound but AlN. For Si–Si and Si–H bonds, ωB97M-V's barriers are 4 kJ/mol (5%) off on average against five etch rates of silicon, in baths with no oxidant. In our oxidations by peroxides, ωB97M-V is on average 14 kJ/mol (about 12% of the barrier) above CCSD(T) at 100 highest saddles whose O–O is over 1.7 Å, by up to 49, but on average level with it at 292 shorter ones. So a barrier with a long O–O is probably too high, and its choice between two mechanisms with unlike O–O lengths is unreliable. The products' complex is the lowest oxidised form that was found, which may lie further steps beyond the last saddle. In our own tests, three new searches in place of the one, with an earlier and less thorough way of following them up, moved 102 barriers by 4 kJ/mol (6%) on average, 13 of them by over 10, and by at most 26. Converging and vibrating the structures again in a triple-zeta basis on every atom moved 21 smaller cases' barriers by 1.2 kJ/mol (1.4%) on average, and by at most 4. The forces leave out the grid's response. Adding it, on a finer grid, moved 34 structures' free energies by 0.3 kJ/mol on average (0.4% of a typical barrier), and by at most 3.", "separate_reactants": {"about": "The zero of every level is the cluster alone at 1 mol/L, and the etchant together with its waters at 1 mol/L, each in the continuum. That leaves out the coming together of Cl⁻, H₃O⁺ and H₂O₂ from a dilute bath, whose free energy is +42 kJ/mol by ωB97M-V at 1 mol/L, from three waters round each.", "cluster": {"centre": "Si2", "centre's_charge": 0.7, "centre's_neighbours": [{"atoms": "Si2–Si4", "group": "SiH₃, which leaves", "length_ang": 2.355, "bond_order": 0.96, "charge": 0.35}, {"atoms": "Si2–O1", "group": "OH", "length_ang": 1.676, "bond_order": 0.74, "charge": -0.91, "hydrogen_bonds_accepted": 0, "angle_from_the_leaving_atom": 112}, {"atoms": "Si2–Si3", "group": "SiH₃", "length_ang": 2.355, "bond_order": 0.96, "charge": 0.35, "angle_from_the_leaving_atom": 110}, {"atoms": "Si2–H6", "group": "H", "length_ang": 1.486, "bond_order": 0.93, "charge": -0.14, "angle_from_the_leaving_atom": 109}], "highest_filled_eV": -9.28, "lowest_empty_eV": 0.769}, "etchant_with_its_waters": {"molecules": "H₂O₂ + Cl⁻ + H₃O⁺ + 2 H₂O", "highest_filled_eV": -9.955}}, "mechanism": "oxidation in several steps", "lowest_path_found": [{"point": "the reactants' complex", "molecules": "Si₃H₈O + H₂O₂ + Cl⁻ + H₃O⁺ + 2 H₂O", "free_energy_at_25_C_kJ_per_mol": {"ωB97M-V": 13.3, "PBE0-D3(BJ)": 11.3, "r²SCAN-D4": 11.5, "LC-ωPBE-D3(BJ)": 12.4, "ωB97M-V in C-PCM": 13.3}, "energy_without_thermal_terms_by_ωB97M-V_kJ_per_mol": -42.6, "centre": "Si2", "centre's_charge": 0.67, "centre's_neighbours": [{"atoms": "Si2–Si4", "group": "SiH₃, which leaves", "length_ang": 2.353, "bond_order": 0.97, "charge": 0.36}, {"atoms": "Si2–O1", "group": "OH", "length_ang": 1.681, "bond_order": 0.72, "charge": -0.86, "hydrogen_bonds_accepted": 1, "angle_from_the_leaving_atom": 110}, {"atoms": "Si2–Si3", "group": "SiH₃", "length_ang": 2.352, "bond_order": 0.98, "charge": 0.36, "angle_from_the_leaving_atom": 112}, {"atoms": "Si2–H12", "group": "H", "length_ang": 1.491, "bond_order": 0.91, "charge": -0.15, "angle_from_the_leaving_atom": 108}]}, {"point": "saddle 1", "what": "Between the two ends of its descents, Si2–O5 forms, H19 moves from O5 to O9 and H21 moves from O10 to O1.", "unstable_mode_per_cm": "460i", "that_mode_mostly_changes": ["O5–H19", "O9–H19"], "free_energy_at_25_C_kJ_per_mol": {"ωB97M-V": 47.2, "PBE0-D3(BJ)": 52.9, "r²SCAN-D4": 48.5, "LC-ωPBE-D3(BJ)": 46.7, "ωB97M-V in C-PCM": 40.4}, "energy_without_thermal_terms_by_ωB97M-V_kJ_per_mol": 5.2, "centre": "Si2", "centre's_charge": 0.6, "centre's_neighbours": [{"atoms": "Si2–Si4", "group": "SiH₃, which leaves", "length_ang": 2.344, "bond_order": 0.97, "charge": 0.4}, {"atoms": "Si2–O1", "group": "OH₂", "length_ang": 2.047, "bond_order": 0.33, "charge": -0.72, "hydrogen_bonds_accepted": 0, "angle_from_the_leaving_atom": 90}, {"atoms": "Si2–Si3", "group": "SiH₃", "length_ang": 2.359, "bond_order": 0.96, "charge": 0.38, "angle_from_the_leaving_atom": 118}, {"atoms": "Si2–O5", "group": "O(O)", "length_ang": 1.911, "bond_order": 0.42, "charge": -0.44, "hydrogen_bonds_accepted": 1, "angle_from_the_leaving_atom": 95}, {"atoms": "Si2–H12", "group": "H", "length_ang": 1.474, "bond_order": 0.93, "charge": -0.13, "angle_from_the_leaving_atom": 119}], "other_changing_bonds": [{"atoms": "O1–H21", "length_ang": 1.025, "bond_order": 0.66}, {"atoms": "O5–H19", "length_ang": 1.226, "bond_order": 0.4}, {"atoms": "O9–H19", "length_ang": 1.194, "bond_order": 0.43}, {"atoms": "O10–H21", "length_ang": 1.556, "bond_order": 0.18}], "other_imaginary_modes_counted_as_real_per_cm": ["37i"]}, {"point": "intermediate 1", "what": "an adduct", "molecules": "Si₃H₁₀O₃ + Cl⁻ + H₃O⁺ + 2 H₂O", "free_energy_at_25_C_kJ_per_mol": {"ωB97M-V": 35.9, "PBE0-D3(BJ)": 43.9, "r²SCAN-D4": 41.2, "LC-ωPBE-D3(BJ)": 38.9, "ωB97M-V in C-PCM": 33.4}, "energy_without_thermal_terms_by_ωB97M-V_kJ_per_mol": -14.4, "centre": "Si2", "centre's_charge": 0.61, "centre's_neighbours": [{"atoms": "Si2–Si4", "group": "SiH₃, which leaves", "length_ang": 2.343, "bond_order": 0.97, "charge": 0.39}, {"atoms": "Si2–O1", "group": "OH₂", "length_ang": 2.444, "bond_order": 0.15, "charge": -0.76, "hydrogen_bonds_accepted": 0, "angle_from_the_leaving_atom": 81}, {"atoms": "Si2–Si3", "group": "SiH₃", "length_ang": 2.353, "bond_order": 0.97, "charge": 0.39, "angle_from_the_leaving_atom": 116}, {"atoms": "Si2–O5", "group": "O(O)", "length_ang": 1.772, "bond_order": 0.57, "charge": -0.51, "hydrogen_bonds_accepted": 1, "angle_from_the_leaving_atom": 104}, {"atoms": "Si2–H12", "group": "H", "length_ang": 1.476, "bond_order": 0.93, "charge": -0.14, "angle_from_the_leaving_atom": 115}]}, {"point": "saddle 2", "what": "Between the two ends of its descents, Si2–O6 forms, Si4–O5 forms, Si2–Si4 breaks, O5–O6 breaks and H21 moves from O9 to O6.", "unstable_mode_per_cm": "449i", "that_mode_mostly_changes": ["O5–O6", "Si4–O5", "O9–H21"], "free_energy_at_25_C_kJ_per_mol": {"ωB97M-V": 99.8, "PBE0-D3(BJ)": 97.3, "r²SCAN-D4": 74.3, "LC-ωPBE-D3(BJ)": 116.6, "ωB97M-V in C-PCM": 96.0}, "energy_without_thermal_terms_by_ωB97M-V_kJ_per_mol": 54.8, "centre": "Si2", "centre's_charge": 0.75, "centre's_neighbours": [{"atoms": "Si2–Si4", "group": "SiH₃, which leaves", "length_ang": 2.415, "bond_order": 0.79, "charge": 0.4}, {"atoms": "Si2–O1", "group": "OH₂", "length_ang": 1.935, "bond_order": 0.38, "charge": -0.73, "hydrogen_bonds_accepted": 0, "angle_from_the_leaving_atom": 87}, {"atoms": "Si2–Si3", "group": "SiH₃", "length_ang": 2.35, "bond_order": 0.96, "charge": 0.35, "angle_from_the_leaving_atom": 120}, {"atoms": "Si2–O5", "group": "O(O)", "length_ang": 1.776, "bond_order": 0.56, "charge": -0.52, "hydrogen_bonds_accepted": 0, "angle_from_the_leaving_atom": 75}, {"atoms": "Si2–O6", "group": "OH₂(O)", "length_ang": 2.853, "bond_order": 0.05, "charge": -0.36, "hydrogen_bonds_accepted": 0, "angle_from_the_leaving_atom": 106}, {"atoms": "Si2–H12", "group": "H", "length_ang": 1.482, "bond_order": 0.91, "charge": -0.16, "angle_from_the_leaving_atom": 123}], "other_changing_bonds": [{"atoms": "Si4–O5", "length_ang": 2.589, "bond_order": 0.14}, {"atoms": "O5–O6", "length_ang": 1.613, "bond_order": 0.77}, {"atoms": "O6–H21", "length_ang": 1.068, "bond_order": 0.57}, {"atoms": "O9–H21", "length_ang": 1.418, "bond_order": 0.25}], "other_imaginary_modes_counted_as_real_per_cm": ["66i"]}, {"point": "the products' complex", "molecules": "Si₃H₈O₂ + Cl⁻ + H₃O⁺ + 3 H₂O", "free_energy_at_25_C_kJ_per_mol": {"ωB97M-V": -521.5, "PBE0-D3(BJ)": -498.7, "r²SCAN-D4": -511.6, "LC-ωPBE-D3(BJ)": -511.8, "ωB97M-V in C-PCM": -525.5}, "energy_without_thermal_terms_by_ωB97M-V_kJ_per_mol": -585.4, "centre": "Si2", "centre's_charge": 1.19, "centre's_neighbours": [{"atoms": "Si2–Si4", "group": "SiH₃(O), which leaves", "length_ang": 3.122, "bond_order": 0, "charge": 1.02}, {"atoms": "Si2–O1", "group": "OH", "length_ang": 1.656, "bond_order": 0.76, "charge": -0.88, "hydrogen_bonds_accepted": 1}, {"atoms": "Si2–Si3", "group": "SiH₃", "length_ang": 2.348, "bond_order": 0.94, "charge": 0.34}, {"atoms": "Si2–O5", "group": "O(Si)", "length_ang": 1.661, "bond_order": 0.7, "charge": -1.01, "hydrogen_bonds_accepted": 1}, {"atoms": "Si2–H12", "group": "H", "length_ang": 1.481, "bond_order": 0.89, "charge": -0.17}]}], "barrier": {"at_25_C_kJ_per_mol": {"ωB97M-V": 99.8, "PBE0-D3(BJ)": 97.3, "r²SCAN-D4": 74.3, "LC-ωPBE-D3(BJ)": 116.6, "ωB97M-V in C-PCM": 96.0}, "range_over_the_methods_kJ_per_mol": 42.3, "that_range_as_percent_of_ωB97M-V's_barrier": 42, "by_ωB97M-V_it_runs": "from the separate reactants to saddle 2", "its_parts_by_ωB97M-V_kJ_per_mol": {"energy_in_a_vacuum": 112.7, "the_continuum": -58.0, "zero_point_energy": -1.5, "thermal_enthalpy": 3.4, "minus_T_times_entropy": 43.1}, "the_same_rise_by_the_structures'_B3LYP-D4_kJ_per_mol": 92.4}, "rates": [{"celsius": 25, "barrier_by_ωB97M-V_kJ_per_mol": 99.8, "log10_of_the_rate_per_second_with_1_mol_per_L_of_etchant_with_its_parts_together": {"ωB97M-V": -4.7, "PBE0-D3(BJ)": -4.2, "r²SCAN-D4": -0.2, "LC-ωPBE-D3(BJ)": -7.6, "ωB97M-V in C-PCM": -4.0}}, {"celsius": 80, "barrier_by_ωB97M-V_kJ_per_mol": 108.8, "log10_of_the_rate_per_second_with_1_mol_per_L_of_etchant_with_its_parts_together": {"ωB97M-V": -3.2, "PBE0-D3(BJ)": -2.8, "r²SCAN-D4": 0.5, "LC-ωPBE-D3(BJ)": -5.7, "ωB97M-V in C-PCM": -2.7}}], "net_reaction": {"about": "That bond's reaction with the neutral reagent, between separate molecules in the continuum with no explicit water, each at 1 mol/L but for water, which is pure. The path's own products may differ from these, as by taking up water. Against eight measured equilibria, ωB97M-V's net reactions are 28 kJ/mol (109%) too favourable for the four in which HF replaces a borate's OH, and 6 (47%) off on average for the rest.", "smiles": "OO + O[SiH]([SiH3])[SiH3] >> O + O[SiH]([SiH3])O[SiH3]", "free_energy_at_25_C_kJ_per_mol": {"ωB97M-V": -527.4, "PBE0-D3(BJ)": -500.0, "r²SCAN-D4": -514.3, "LC-ωPBE-D3(BJ)": -516.2, "CCSD(T)": -536.5, "ωB97M-V in C-PCM": -529.4}, "energy_without_thermal_terms_by_ωB97M-V_kJ_per_mol": -545.0}, "other_saddles_or_held_points": {"about": "These are the structures' own B3LYP-D4 energies, with no thermal terms, above the reactants' complex. None is on the paths above.", "list": [{"between": ["the reactants' complex", "an adduct"], "is_a_saddle": true, "energy_kJ_per_mol": 46.8, "changing_bonds_ang": ["O–H 1.21", "Si–O 2.46", "O–H 1.20"]}, {"between": ["the reactants' complex", "a side reaction's product"], "is_a_saddle": true, "energy_kJ_per_mol": 53.7, "changing_bonds_ang": ["O–H 1.18", "Si–O 2.39", "O–H 1.03", "O–H 1.56", "O–H 1.23"]}, {"between": ["the reactants' complex", "an adduct"], "is_a_saddle": true, "energy_kJ_per_mol": 76.0, "changing_bonds_ang": ["Si–O 2.03", "O–H 1.29", "O–H 1.14"]}, {"between": ["the reactants' complex", "the products' complex"], "is_a_saddle": true, "energy_kJ_per_mol": 86.3, "changing_bonds_ang": ["Si–Si 2.44", "Si–O 1.78", "Si–O 2.63", "O–O 1.64", "O–H 1.55", "O–H 1.44", "O–H 1.03", "O–H 1.06"]}, {"between": ["the products' complex", "an adduct"], "is_a_saddle": true, "energy_kJ_per_mol": 88.1, "changing_bonds_ang": ["Si–Si 2.43", "Si–O 2.62", "O–O 1.65", "O–H 1.47", "O–H 1.05"]}]}, "starts_in_the_search": 7823, "series": ["Si(SiH₃)–SiH₃, with H or OH on the centre, in which what changes is the number of OH groups on the centre", "SiH(SiH₃)(OH)–SiH₃ with each etchant"], "structures_ang": {"the separate cluster": ["O -0.884 -1.201 -1.616", "Si -0.354 0.138 -0.758", "Si -1.498 0.364 1.288", "Si 1.972 0.069 -0.392", "H -0.777 -2.074 -1.207", "H -0.682 1.289 -1.640", "H -1.045 1.600 1.982", "H -2.969 0.446 1.080", "H -1.213 -0.800 2.169", "H 2.719 -0.046 -1.674", "H 2.406 1.311 0.303", "H 2.326 -1.096 0.463"], "the reactants' complex": ["O 0.000 0.685 -1.398", "Si 0.740 -0.753 -1.861", "Si 2.973 -0.873 -1.132", "Si -0.527 -2.584 -1.100", "O 0.410 -0.596 1.693", "O 0.849 0.530 2.471", "Cl 1.661 2.568 0.310", "O -2.321 -0.562 1.746", "O -2.222 1.148 -0.147", "O -1.338 3.278 0.970", "H 0.562 1.337 -0.896", "H 0.737 -0.792 -3.351", "H 3.075 -0.893 0.348", "H 3.536 -2.147 -1.659", "H 3.787 0.252 -1.662", "H -0.230 -2.917 0.317", "H -0.205 -3.771 -1.938", "H -1.982 -2.298 -1.223", "H 1.085 -1.273 1.877", "H -2.732 -1.406 1.500", "H 1.158 1.164 1.767", "H -2.317 0.439 0.599", "H -1.359 -0.750 1.842", "H -1.410 0.886 -0.698", "H -1.944 2.030 0.307", "H -1.614 4.102 0.538", "H -0.371 3.195 0.783"], "saddle 1": ["O -0.896 1.311 -1.159", "Si -0.816 0.122 0.505", "Si 0.611 1.650 1.597", "Si -3.126 0.390 0.801", "O -0.591 -1.087 1.967", "O -1.462 -2.233 1.809", "Cl 3.053 -0.713 -0.181", "O 1.092 -0.381 -4.607", "O 1.614 -2.077 2.049", "O 1.411 1.034 -2.267", "H -1.139 2.249 -1.090", "H -0.337 -0.887 -0.457", "H -0.260 2.646 2.281", "H 1.464 2.382 0.629", "H 1.463 1.009 2.630", "H -3.501 1.796 0.491", "H -3.525 0.096 2.202", "H -3.894 -0.499 -0.110", "H 0.526 -1.585 2.043", "H -1.929 -2.244 2.665", "H -0.002 1.260 -1.657", "H 0.861 -1.310 -4.450", "H 1.900 -0.420 -5.144", "H 2.153 -1.640 1.307", "H 2.060 -1.851 2.884", "H 1.333 0.499 -3.094", "H 1.937 0.480 -1.643"], "intermediate 1": ["O -1.296 1.469 -2.191", "Si -1.119 -0.029 -0.267", "Si 0.400 1.599 0.491", "Si -3.392 0.514 -0.097", "O -0.843 -1.177 1.053", "O -1.698 -2.339 0.868", "Cl 2.677 -1.146 -1.369", "O 2.778 -0.995 3.113", "O 1.563 -2.137 1.175", "O 1.038 0.717 -3.367", "H -1.354 2.432 -2.093", "H -0.759 -0.861 -1.431", "H 1.194 1.113 1.650", "H -0.390 2.778 0.940", "H 1.327 2.041 -0.577", "H -3.568 1.989 -0.146", "H -3.959 0.024 1.189", "H -4.172 -0.087 -1.211", "H 0.606 -1.790 1.185", "H -2.233 -2.322 1.683", "H -0.449 1.292 -2.679", "H 3.734 -1.168 3.116", "H 2.696 -0.032 3.012", "H 1.974 -1.813 0.293", "H 2.071 -1.678 1.946", "H 1.529 0.156 -2.722", "H 1.643 1.449 -3.564"], "saddle 2": ["O -0.063 1.259 0.901", "Si 0.183 -0.466 0.059", "Si -0.520 0.285 -2.055", "Si 2.510 -0.275 0.676", "O 0.913 -2.028 -0.364", "O -0.120 -3.109 -0.972", "Cl -2.182 4.646 -0.241", "O 0.691 3.499 -0.207", "O -0.150 -4.887 0.765", "O -2.497 2.035 1.390", "H -1.016 1.499 1.160", "H -0.862 -0.983 0.973", "H -1.860 0.928 -1.972", "H 0.434 1.306 -2.569", "H -0.586 -0.818 -3.049", "H 2.595 -0.465 2.149", "H 3.489 -1.174 0.022", "H 2.885 1.129 0.356", "H 0.996 3.374 -1.120", "H -0.200 3.931 -0.289", "H -0.114 -3.878 -0.231", "H 0.372 -3.440 -1.750", "H 0.311 2.093 0.463", "H 0.713 -4.976 1.205", "H -0.774 -4.651 1.473", "H -2.479 2.903 0.908", "H -2.667 2.263 2.318"], "the products' complex": ["O -1.214 0.955 -0.814", "Si 0.212 1.317 -1.574", "Si 1.213 3.265 -0.727", "Si 1.858 -1.284 -2.094", "O 1.287 0.075 -1.329", "O -2.107 -0.994 3.175", "Cl -1.028 1.754 2.136", "O -1.846 -1.740 -0.682", "O 1.246 -0.375 1.565", "O -0.573 -2.193 1.492", "H -1.266 1.194 0.151", "H -0.109 1.358 -3.019", "H 2.199 3.762 -1.724", "H 1.931 2.967 0.538", "H 0.204 4.328 -0.488", "H 0.969 -1.616 -3.234", "H 1.868 -2.388 -1.109", "H 3.232 -1.027 -2.581", "H -1.532 -2.189 -1.483", "H -1.884 -0.069 2.906", "H -3.054 -1.095 2.987", "H -1.046 -2.076 0.584", "H -1.678 -0.779 -0.827", "H 1.470 -0.183 0.634", "H 0.660 0.371 1.836", "H -1.226 -1.809 2.185", "H 0.214 -1.529 1.495"]}, "run_times": ["search by a learned potential (OrbMol-v2) plus a model of solvation (27 atoms): 798 s on 32 vCPUs (AMD EPYC).", "convergence of saddles, with the descents to their ends, by B3LYP-D4 in C-PCM water, in PySCF, 11 runs (27 atoms): 78 to 932 s each on 8 vCPUs (AMD EPYC, Intel Xeon).", "relaxation of the lowest candidates by B3LYP-D4 in C-PCM water, in PySCF, 4 runs (27 atoms): 173 to 500 s each on 8 vCPUs (AMD EPYC).", "vibrations by B3LYP-D4 in C-PCM water, in PySCF, 5 runs (27 atoms): 789 to 1,175 s each on 16 vCPUs (AMD EPYC, Intel Xeon).", "def2-TZVPD single points in PySCF, in four functionals in SMD water, and in ωB97M-V also in C-PCM and a vacuum, 12 runs (3 to 27 atoms): 18 to 1,347 s each on 4 vCPUs (AMD EPYC).", "search by a learned potential (OrbMol-v2) plus a model of solvation, 3 runs (12 to 15 atoms): 17 to 351 s each on 16 vCPUs (AMD EPYC).", "relaxation of the lowest candidates by B3LYP-D4 in C-PCM water, in PySCF, 5 runs (3 to 15 atoms): 17 to 183 s each on 4 vCPUs (AMD EPYC).", "vibrations by B3LYP-D4 in C-PCM water, in PySCF, 5 runs (3 to 15 atoms): 7 to 344 s each on 4 vCPUs (AMD EPYC).", "search by a learned potential (OrbMol-v2) plus a model of solvation, 2 runs (3 to 4 atoms): 10 to 60 s each on 4 vCPUs (AMD EPYC)."]}